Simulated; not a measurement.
{"formula": "InSiP3", "space_group": "Pnma", "property": "elastic stiffness", "method": {"name": "r²SCAN, from the stresses under strains of about 1% with the atoms relaxed, at 0 K", "program": "dft", "known_error": "In our tests of r²SCAN on semiconductors and insulators without moments, the bulk modulus was typically 6% from the measured one (167 crystals), and the shear modulus 4%, mostly too high (57)."}, "notes": ["The constants are the independent ones, in Voigt's notation, with x along a and y in the plane of a and b.", "The first three moduli are a polycrystal's, as Hill's means of Reuss's and Voigt's bounds, and they give the sound speeds and the Debye temperature. The hydrostatic bulk modulus is a single crystal's, in the limit of zero pressure. The minimum conductivity is Cahill's estimate of what vibrations alone would carry in the same solid fully disordered, at high temperature, and isn't the crystal's.", "An elastically stable crystal can still have unstable vibrations."], "caution": "The crystal's structure or ground state is in some doubt; see the notes after the results.", "structure": {"cell": {"a": 6.124, "b": 10.182, "c": 6.58}, "sites": [["In", "4a", 0, 0, 0], ["Si", "4c", 0.0005, 0.25, 0.4199], ["P", "4c", 0.1296, 0.25, 0.1011], ["P", "8d", 0.0968, 0.0665, 0.5927]], "relaxed_in": "r²SCAN", "starting_structure": "a calculated one from the Alexandria database"}, "values": {"bulk_modulus_GPa": 76.0, "shear_modulus_GPa": 46.9, "young_modulus_GPa": 117, "poisson_ratio": 0.24, "elastically_stable": true, "elastic_constants_GPa": {"C11": 160, "C12": 44.8, "C13": 50.9, "C22": 183, "C23": 36.1, "C33": 99.9, "C44": 44.8, "C55": 46.7, "C66": 45.1}, "density_g_per_cm3": 3.82, "hydrostatic_bulk_modulus_GPa": 73.5, "bulk_modulus_bounds_GPa": [73.5, 78.4], "shear_modulus_bounds_GPa": [45.8, 48.0], "universal_anisotropy_index": 0.31, "bulk_over_shear_modulus": 1.62, "young_moduli_along_x_y_z_GPa": [130, 165, 80.9], "linear_compressibilities_along_x_y_z_per_TPa": [3.02, 3.29, 7.28], "longitudinal_sound_speed_km_per_s": 6.02, "transverse_sound_speed_km_per_s": 3.51, "mean_sound_speed_km_per_s": 3.89, "debye_temperature_K": 423, "minimum_lattice_thermal_conductivity_W_per_m_K": 0.97}, "ground_state": {"method": "r²SCAN", "program": "dft", "energy_above_hull_meV_per_atom": 19, "magnetic_order": "none"}, "notes_on_the_results": {"notes": ["The remaining notes are on the crystal's structure and ground state.", "In r²SCAN, a gap as narrow as this crystal's is often half the real one, or less."]}, "run_times": {"this_property": ["r²SCAN relaxation in a fixed cell for the elastic constants, 6 runs (20 atoms, 847 k-points, 5 steps): 3.0 to 3.5 min each on 16 vCPUs (AMD EPYC), summing to 19 min."]}}